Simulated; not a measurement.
{"formula": "Ti2AlN", "space_group": "P6_3/mmc", "property": "relaxed structure and ground state", "method": {"name": "rVV10", "program": "VASP 6.6.1", "in_general": "The crystal is relaxed with density functional theory in VASP, a plane-wave PAW code, using rVV10, a nonlocal van der Waals functional, with spin. DFT starts from a learned potential's guess (PET-MAD or PET-OMat) where that lies near the starting structure, and from the starting structure too where the guess goes far. A few collinear magnetic orders are tried wherever a moment survives, and the relaxation keeps the starting symmetry unless such an order lowers it. All this is at 0 K, for perfectly ordered crystals, without zero-point energy, spin–orbit coupling or a Hubbard U. VASP gives the energies, forces and stresses, and our own optimiser moves the atoms and the cell, with the stress corrected for the finite cutoff."}, "structure": {"cell": {"a": 3.002, "c": 13.663}, "sites": [["Ti", "4f", "1/3", "2/3", 0.5863], ["Al", "2c", "1/3", "2/3", 0.25], ["N", "2a", 0, 0, 0]], "relaxed_in": "rVV10", "starting_structure": "a calculated one from the Materials Project", "before_relaxation": {"space_group": "P6_3/mmc", "cell": {"a": 2.98, "c": 13.624}, "sites": [["Ti", "4f", "1/3", "2/3", 0.5858], ["Al", "2c", "1/3", "2/3", 0.25], ["N", "2a", 0, 0, 0]]}}, "values": {"volume_Å3_per_atom": 13.33, "density_g_per_cm3": 4.26, "formation_energy_eV_per_atom": -1.178, "band_gap_eV": 0.0, "magnetic_order": "none"}, "notes_on_the_results": {"notes": ["Relaxed Ti₂AlN: space group P6_3/mmc, 8 atoms in the primitive cell, 13.33 Å³ per atom, 4.26 g/cm³", "Neighbours: Ti has 3 N at 2.10 Å, 3 Al at 2.83 Å and 9 Ti (3 at 2.93 and 6 at 3.00 Å). Al has 6 Ti at 2.83 Å and 6 Al at 3.00 Å [anticuboctahedron]. N has 6 Ti at 2.10 Å [NTi₆ octahedron].", "Formation energy: −1.178 eV per atom, from hcp Ti (space group P6_3/mmc), fcc Al (space group Fm-3m) and N₂ molecules.", "Magnetism: no moments. No lower state came from starting with parallel spins.", "Band gap (rVV10): none, so it is a metal. The density of states at the Fermi level, averaged over about 0.1 eV, is 0.50 per eV per atom."]}, "run_times": {"this_calculation": ["VASP, rVV10 single point, 4 runs (8 atoms): from 28 s (363 k-points, light settings) to 77 s (507 k-points) on 16 vCPUs, summing to 3.7 min.", "The learned potential PET-OMat, finite-difference Hessian to precondition DFT's relaxation, 2 runs (8 atoms): 7 to 10 s each on 4 vCPUs (AMD EPYC).", "VASP, rVV10 relaxation, 2 runs (8 atoms): 2.5 min (300 k-points, 4 steps) and 2.7 min (507 k-points, 3 steps) on 16 vCPUs (AMD EPYC).", "VASP, rVV10 single point with band energies (8 atoms, 507 k-points, bands at 108 k-points): 2.0 min on 16 vCPUs (AMD EPYC).", "Together these used 2.9 vCPU-hours."]}}